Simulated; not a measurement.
{"formula": "Ac3Re2O10", "space_group": "C2/m", "property": "electric field gradients and quadrupole couplings", "method": {"name": "r²SCAN", "program": "dft", "known_error": "In our tests on 74 crystals, none a known magnet or with a U, 83 quadrupole couplings lay typically 10% from the measured ones, but small ones can be far off, and in four salts with nearly degenerate d orbitals Fe's Mössbauer splittings were mostly 1.6 to 3 times too large."}, "notes": ["The gradients are for atoms at rest. Vzz is the tensor's principal value of largest size. A coupling is the size of eQVzz/h, for the isotope's tabulated quadrupole moment Q (Stone, IAEA, INDC(NDS)-0833, 2021). A site's number counts its element's sites in the structure's order. The gradients are calculated with harder PAW data than usual, which can change the gradients at elements other than Re by about a tenth.", "Spin–orbit coupling is left out, which can move the gradients at and beside Re. In our tests it moved some heavy elements' by next to nothing, and Bi's in Bi₂Se₃ by over half.", "The gradients are those of the magnetic state, whose order, uneven filling of the orbitals or slight distortion can give a site a gradient or an asymmetry that the structure's symmetry forbids. Where it makes a site's atoms differ, the largest is given. An NQR line leaves out the hyperfine field of that order, which would split it.", "The remaining notes are on the crystal's structure and ground state.", "r²SCAN can choose the wrong magnetic order, or give one to a crystal that really has none."], "caution": "Some of these results are doubtful; see the notes after them.", "structure": {"cell": {"a": 8.1, "b": 8.084, "c": 7.252, "beta": 116.04}, "sites": [["Ac", "2a", 0, 0, 0], ["Ac", "4h", 0, 0.2579, 0.5], ["Re", "4i", 0.3658, 0, 0.8266], ["O", "4i", 0.1014, 0, 0.7226], ["O", "4i", 0.3223, 0, 0.5314], ["O", "4i", 0.3604, 0, 0.0976], ["O", "8j", 0.1345, 0.2706, 0.2092]], "relaxed_in": "r²SCAN", "starting_structure": "a guess, made by putting other elements into another crystal's structure, and relaxing or resizing it with learned potentials"}, "values": {"sites": {"Ac1": {"Vzz_1e21_V_per_m2": 28.2, "asymmetry": 0.88}, "Ac2": {"Vzz_1e21_V_per_m2": -42.1, "asymmetry": 0.49}, "Re": {"Vzz_1e21_V_per_m2": 16.4, "asymmetry": 0.02, "Vzz_axis": "at 84° to its shortest bond (to O)", "isotope": "187Re", "quadrupole_coupling_size_MHz": 771, "highest_NQR_line_MHz": 231}, "O1": {"Vzz_1e21_V_per_m2": -5.42, "asymmetry": 0.86, "isotope": "17O", "quadrupole_coupling_size_MHz": 3.36, "highest_NQR_line_MHz": 0.908}, "O2": {"Vzz_1e21_V_per_m2": 6.52, "asymmetry": 0.09, "isotope": "17O", "quadrupole_coupling_size_MHz": 4.03, "highest_NQR_line_MHz": 1.21}, "O3": {"Vzz_1e21_V_per_m2": -4.3, "asymmetry": 0.43, "isotope": "17O", "quadrupole_coupling_size_MHz": 2.66, "highest_NQR_line_MHz": 0.773}, "O4": {"Vzz_1e21_V_per_m2": 2.84, "asymmetry": 0.83, "isotope": "17O", "quadrupole_coupling_size_MHz": 1.76, "highest_NQR_line_MHz": 0.478}}}, "ground_state": {"method": "r²SCAN", "program": "dft", "energy_above_hull_meV_per_atom": 0, "magnetic_order": "antiferromagnetic"}, "notes_on_the_results": {"notes": ["By Löwdin's projections, Re's d orbitals hold 4.76 electrons, and dxy + dx²−y² − (dxz + dyz)/2 − dz² is +0.05, with z along the axis of Vzz. These counts move charge from anions to cations, so they compare only between sites with like neighbours, and to about 0.03 electron. A positive imbalance makes Vzz more positive, but uneven p orbitals, which aren't counted, often outweigh it.", "Where the asymmetry is near 1, Vzz's sign and axis say little.", "The remaining notes are on the crystal's structure and ground state.", "In r²SCAN, a gap as narrow as this crystal's is often half the real one, or less."]}, "run_times": {"this_property": ["r²SCAN single point with electric field gradients (30 atoms, 96 k-points, spin-polarised, 800 eV cutoff): 3.4 min on 16 vCPUs (Intel Xeon).", "r²SCAN single point (30 atoms, 96 k-points, spin-polarised): 1.7 min on 16 vCPUs (Intel Xeon).", "Together these used 83 vCPU-minutes."]}}